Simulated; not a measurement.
{"series": "Guests put into the same voids of amorphous Ta₅₀C₂₅N₂₅", "what_changes": "the guest", "about": "These values are gathered from the members' own records, and the series may have further members that aren't given here. A pair of members is compared in the methods that have both. The methods disagree on it if two put it in opposite orders, each by more than any stated margin, and it's otherwise too close to tell if one is within that margin. Signs are counted likewise. A percentage is null where the mean size is within the margin. Agreement between methods doesn't show that they're right.", "quantities": [{"quantity": "the mean solution energy of an extra atom that was put into a void, against its element, in eV", "methods_and_checks": ["Plane-wave PAW DFT, on paths that a learned potential proposed, in cells of 100 to 120 atoms that learned potentials quenched. The other methods are single points on them, and PBEsol's and RPBE's are scaled to their own volumes. This missed its check. It rests on three loose measurements of Cu's activation energy, with a mark of 25% on average. The last probably includes the energy of solution, and our mean top over the element is 58% under it. We found no value that we could use for amorphous Ta–N, Ta–Si–N, Ti–Si–N, W–N or a carbide. In 32 scored cases in metallic glasses the same barrier was on average 53% off, and too low in all. So these single hops' barriers and rates shouldn't be taken for those of long-range diffusion. No solution energy was checked. Sites differ, so in nitrides and carbides a case's mean solution energy has a standard error of about 0.24 eV (34% of its typical size), and its mean barrier one of 0.23 eV (18%). In other hosts those are 0.16 eV (26%) and 0.18 eV (16%)."], "members": [{"member": "Li", "note": "Its record has doubts on 2 of 6 places.", "PBEsol": -0.69, "RPBE": -0.44}, {"member": "Be", "note": "Its record has doubts on 2 of 6 places.", "r²SCAN": -0.21, "PBEsol": -0.43, "RPBE": -0.16}, {"member": "B", "r²SCAN": 0.04, "PBEsol": -0.27, "RPBE": 0.07}, {"member": "Na", "note": "Its record has doubts on 3 of 6 places.", "PBEsol": 1.3, "RPBE": 1.56}, {"member": "Al", "note": "Its record has doubts on 2 of 6 places.", "r²SCAN": 0.1, "PBEsol": -0.11, "RPBE": 0.18}, {"member": "Si", "note": "Its record has doubts on 2 of 6 places.", "PBEsol": 0.24, "RPBE": 0.63}, {"member": "P", "note": "Its record has doubts on 2 of 6 places.", "PBEsol": 0.0, "RPBE": 0.28}, {"member": "K", "note": "Its record has doubts on 1 of 6 places.", "r²SCAN": 3.41, "PBEsol": 3.09, "RPBE": 3.68}, {"member": "Ti", "note": "Its record has doubts on 3 of 6 places.", "r²SCAN": -1.28, "PBEsol": -1.6, "RPBE": -1.14}, {"member": "V", "note": "Its record has doubts on 2 of 6 places.", "r²SCAN": -0.77, "PBEsol": -1.06, "RPBE": -0.64}, {"member": "Cr"}, {"member": "Mn"}, {"member": "Fe"}, {"member": "Co"}, {"member": "Ni"}, {"member": "Cu", "PBEsol": 0.44, "RPBE": 0.75}, {"member": "Zn", "RPBE": 1.01}, {"member": "Ga", "note": "In 1 of 6 places it took a host atom's site. Its record has doubts on 2 of 6 places.", "PBEsol": 0.48, "RPBE": 0.92}, {"member": "Ge", "note": "Its record has doubts on 1 of 6 places.", "r²SCAN": 1.06, "PBEsol": 0.68, "RPBE": 1.01}, {"member": "Y", "note": "In 2 of 6 places it took a host atom's site. Its record has doubts on 1 of 6 places.", "r²SCAN": -0.4, "PBEsol": -0.81, "RPBE": -0.28}, {"member": "Mo", "note": "Its record has doubts on 2 of 6 places.", "r²SCAN": 0.26, "PBEsol": -0.13, "RPBE": 0.28}, {"member": "Ru", "note": "Its record has doubts on 2 of 6 places.", "PBEsol": -0.03, "RPBE": 0.29}, {"member": "Rh", "note": "Its record has doubts on 2 of 6 places.", "PBEsol": -0.29, "RPBE": -0.02}, {"member": "Pd", "note": "Its record has doubts on 4 of 6 places.", "PBEsol": 0.01, "RPBE": 0.35}, {"member": "Ag", "note": "In 1 of 6 places it took a host atom's site. Its record has doubts on 2 of 6 places.", "PBEsol": 1.41, "RPBE": 1.75}, {"member": "In", "note": "Its record has doubts on 1 of 6 places.", "r²SCAN": 2.04, "PBEsol": 1.6, "RPBE": 2.18}, {"member": "Sn", "note": "In 2 of 6 places it took a host atom's site. Its record has doubts on 4 of 6 places.", "r²SCAN": 1.97, "PBEsol": 1.53, "RPBE": 1.97}, {"member": "Sb", "note": "In 1 of 6 places it took a host atom's site. Its record has doubts on 2 of 6 places.", "r²SCAN": 1.95, "PBEsol": 1.32, "RPBE": 1.9}, {"member": "La", "note": "In 1 of 6 places it took a host atom's site. Its record has doubts on 2 of 6 places.", "PBEsol": 0.15}, {"member": "Hf", "note": "In 1 of 6 places it took a host atom's site. Its record has doubts on 1 of 6 places.", "r²SCAN": -1.02, "PBEsol": -1.42, "RPBE": -0.87}, {"member": "Ta", "note": "Its record has doubts on 3 of 6 places.", "PBEsol": -0.66, "RPBE": -0.19}, {"member": "W", "note": "Its record has doubts on 2 of 6 places.", "r²SCAN": 0.65, "PBEsol": 0.14, "RPBE": 0.62}, {"member": "Re", "note": "Its record has doubts on 3 of 6 places.", "r²SCAN": 0.75, "PBEsol": 0.39, "RPBE": 0.78}, {"member": "Pt", "note": "In 1 of 6 places it took a host atom's site. Its record has doubts on 4 of 6 places.", "r²SCAN": 0.28, "PBEsol": 0.1, "RPBE": 0.3}, {"member": "Au", "note": "Its record has doubts on 2 of 6 places.", "PBEsol": 1.28, "RPBE": 1.59}, {"member": "Bi", "note": "In 2 of 6 places it took a host atom's site. Its record has doubts on 2 of 6 places.", "r²SCAN": 2.95, "PBEsol": 2.25, "RPBE": 2.83}]}, {"quantity": "the mean barrier of the lowest single hop that was found from where it came to rest, in eV", "methods_and_checks": ["Plane-wave PAW DFT, on paths that a learned potential proposed, in cells of 100 to 120 atoms that learned potentials quenched. The other methods are single points on them, and PBEsol's and RPBE's are scaled to their own volumes. This missed its check. It rests on three loose measurements of Cu's activation energy, with a mark of 25% on average. The last probably includes the energy of solution, and our mean top over the element is 58% under it. We found no value that we could use for amorphous Ta–N, Ta–Si–N, Ti–Si–N, W–N or a carbide. In 32 scored cases in metallic glasses the same barrier was on average 53% off, and too low in all. So these single hops' barriers and rates shouldn't be taken for those of long-range diffusion. No solution energy was checked. Sites differ, so in nitrides and carbides a case's mean solution energy has a standard error of about 0.24 eV (34% of its typical size), and its mean barrier one of 0.23 eV (18%). In other hosts those are 0.16 eV (26%) and 0.18 eV (16%)."]}, {"quantity": "the mean energy at that hop's top, against the guest's element, in eV", "methods_and_checks": ["Plane-wave PAW DFT, on paths that a learned potential proposed, in cells of 100 to 120 atoms that learned potentials quenched. The other methods are single points on them, and PBEsol's and RPBE's are scaled to their own volumes. This missed its check. It rests on three loose measurements of Cu's activation energy, with a mark of 25% on average. The last probably includes the energy of solution, and our mean top over the element is 58% under it. We found no value that we could use for amorphous Ta–N, Ta–Si–N, Ti–Si–N, W–N or a carbide. In 32 scored cases in metallic glasses the same barrier was on average 53% off, and too low in all. So these single hops' barriers and rates shouldn't be taken for those of long-range diffusion. No solution energy was checked. Sites differ, so in nitrides and carbides a case's mean solution energy has a standard error of about 0.24 eV (34% of its typical size), and its mean barrier one of 0.23 eV (18%). In other hosts those are 0.16 eV (26%) and 0.18 eV (16%)."]}]}